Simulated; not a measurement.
{"material": "amorphous Y₀.₆Ta₀.₄O₁.₉ on GaN", "family": "amorphous insulators on GaN and silicon carbide", "design": {"channel": "GaN", "host": "Y", "guest": "Ta", "share": 0.4, "nitrogen": 0}, "what": "one cell of amorphous Y₀.₆Ta₀.₄O₁.₉", "formula": "Ta14Y20O65", "method": "Quenched from the melt with the learned potential PET-MAD, which also gave the vibrations, and relaxed with its cell in r²SCAN (our DFT code). The gap with vibrations is from one snapshot, so its difference from the gap at rest is noisy. A gap is at Γ. It passes over one filled level for every 20 anions, and up to as many empty ones that are spread over fewer than ten atoms. The optical permittivity is from r²SCAN in VASP.", "check_against_measurements": {"summary": "Barriers for holes were compared with 18 photoemission values from three groups, mostly of simple oxides on GaN. A change of insulator within one group's values was 0.63 eV off, against 1.03 eV for predicting no change, but among the metal oxides alone it was hardly better than predicting no change. Barriers for electrons failed the same check (1.6 eV off, no better than no change), and oxynitrides, the interface's own dipole and the other properties are unchecked.", "properties": {"barrier for holes": {"bar": "missed, with an error in a change of 0.63 eV, where 0.5 was allowed and predicting no change gives 1.03", "least_change_taken_as_resolved": "0.65 eV"}}, "failed": {"barrier for electrons": "an error in a change of 1.63 eV, against a bar of 0.50 and 1.60 for predicting no change"}}, "known_limit": "Against 12 measured cases on GaN and SiC, ten of this method's conduction edges were within about 0.8 eV, as often high as low. MgO's was about 3 eV too low, and that of an oxide of Al and Ti 1.5 eV too high. So a change in the barrier for electrons between insulators was no better than predicting none.", "caveats": ["By our own rule, a cell is partly crystallised if its cations' strongest Bragg peak is over half a perfect crystal's. Glassy ones have 0.15 to 0.4 of it, and some lie between.", "The hybrid's gaps of these glasses can miss those of real films by about 2 eV either way. Silica's is 9.9 eV against a measured 8.9 (Afanas'ev and Stesmans, 2000), and MgO's barriers on GaN are 2.3 eV for holes and 0.1 for electrons, against a measured 1.2 and 2.8 (Supardan and colleagues, 2019)."], "quench_ps": 14.1, "partly_crystallised": false, "density_g_cm3": 6.594, "optical_permittivity_zz": 4.025, "gap_ev": {"r2scan": 4.134, "hse06": 5.194, "dielectric_dependent_pbe0": 5.948, "dielectric_dependent_pbe0_with_vibrations": 5.579}, "cations": {"Ta": {"anions_around": 5.857, "median_bond_angstrom": 1.982}, "Y": {"anions_around": 7.05, "median_bond_angstrom": 2.325}}, "largest_force_left_ev_angstrom": 0.02, "structure_from_learned_potential": {"lattice_angstrom": [[11.111, 0.0, 0.0], [0.0, 11.111, 0.0], [0.0, 0.0, 11.111]], "sites_fractional": [["Ta", 0.0746, 0.3181, 0.947], ["Ta", 0.0459, 0.6264, 0.3073], ["Ta", 0.5893, 0.2981, 0.6406], ["Y", 0.0335, 0.937, 0.6415], ["Y", 0.6199, 0.2818, 0.2921], ["O", 0.2443, 0.1583, 0.6747], ["O", 0.4346, 0.8208, 0.7708], ["Ta", 0.7475, 0.0415, 0.1654], ["O", 0.4959, 0.7657, 0.535], ["O", 0.3431, 0.0223, 0.3696], ["O", 0.763, 0.057, 0.9832], ["O", 0.9233, 0.9578, 0.4585], ["O", 0.0159, 0.317, 0.1002], ["Ta", 0.2499, 0.1255, 0.8403], ["O", 0.1885, 0.8222, 0.6088], ["O", 0.9389, 0.7623, 0.6349], ["O", 0.9383, 0.2288, 0.887], ["O", 0.4717, 0.57, 0.7096], ["Y", 0.2999, 0.4435, 0.7485], ["O", 0.1439, 0.9791, 0.8195], ["O", 0.1066, 0.3363, 0.7551], ["O", 0.7873, 0.3691, 0.3449], ["Ta", 0.0535, 0.5961, 0.0129], ["O", 0.249, 0.9561, 0.0952], ["Y", 0.5222, 0.6905, 0.8956], ["O", 0.441, 0.2891, 0.371], ["Y", 0.828, 0.6661, 0.7683], ["Y", 0.2426, 0.793, 0.8066], ["O", 0.355, 0.5119, 0.1918], ["O", 0.2053, 0.2385, 0.449], ["O", 0.7142, 0.8993, 0.2384], ["O", 0.0017, 0.1348, 0.6119], ["O", 0.4408, 0.555, 0.4326], ["O", 0.0904, 0.4657, 0.2915], ["O", 0.8067, 0.1408, 0.2839], ["Y", 0.5718, 0.1583, 0.9529], ["Y", 0.8135, 0.3702, 0.8269], ["O", 0.146, 0.6866, 0.1533], ["O", 0.9852, 0.3425, 0.49], ["O", 0.6027, 0.4486, 0.1922], ["Y", 0.9717, 0.0376, 0.94], ["O", 0.9056, 0.5096, 0.6903], ["O", 0.6089, 0.2914, 0.8095], ["O", 0.9369, 0.6028, 0.1385], ["Y", 0.2427, 0.1024, 0.2318], ["Ta", 0.6086, 0.4537, 0.02], ["Y", 0.522, 0.6202, 0.2568], ["O", 0.1851, 0.48, 0.9984], ["Y", 0.7902, 0.0841, 0.6059], ["O", 0.9675, 0.4785, 0.9223], ["O", 0.0633, 0.7286, 0.9177], ["Ta", 0.995, 0.9552, 0.3006], ["O", 0.4838, 0.3116, 0.0463], ["O", 0.6254, 0.022, 0.7633], ["O", 0.6949, 0.5351, 0.8785], ["O", 0.6625, 0.785, 0.7677], ["O", 0.2717, 0.2991, 0.9058], ["Y", 0.7793, 0.7309, 0.149], ["Y", 0.38, 0.1558, 0.5082], ["O", 0.1329, 0.1477, 0.9763], ["O", 0.4459, 0.5046, 0.9488], ["O", 0.5973, 0.1608, 0.544], ["O", 0.6167, 0.4332, 0.5397], ["O", 0.1735, 0.6674, 0.4088], ["O", 0.2674, 0.2913, 0.1746], ["Ta", 0.103, 0.274, 0.5876], ["Y", 0.0883, 0.6174, 0.5983], ["Y", 0.3143, 0.8453, 0.4488], ["O", 0.0546, 0.1163, 0.2876], ["O", 0.4217, 0.315, 0.6444], ["O", 0.6876, 0.9159, 0.5551], ["O", 0.6143, 0.6377, 0.072], ["O", 0.9341, 0.7819, 0.2903], ["O", 0.7117, 0.637, 0.5823], ["O", 0.1496, 0.895, 0.3069], ["O", 0.7197, 0.3283, 0.0085], ["O", 0.8248, 0.7949, 0.9464], ["O", 0.8703, 0.9809, 0.7716], ["Y", 0.8193, 0.4544, 0.5174], ["Ta", 0.5425, 0.8996, 0.6561], ["Ta", 0.2771, 0.7986, 0.1333], ["Y", 0.9583, 0.298, 0.2898], ["O", 0.9397, 0.6016, 0.4392], ["O", 0.7756, 0.2849, 0.6449], ["O", 0.926, 0.9763, 0.1357], ["O", 0.3868, 0.7783, 0.2578], ["O", 0.2086, 0.6129, 0.7527], ["O", 0.6941, 0.6748, 0.3235], ["Ta", 0.3356, 0.4007, 0.0679], ["Ta", 0.7179, 0.9111, 0.8794], ["O", 0.5924, 0.8843, 0.9819], ["Ta", 0.5417, 0.6, 0.5638], ["O", 0.4135, 0.9778, 0.5908], ["Y", 0.8012, 0.7752, 0.4585], ["Y", 0.2886, 0.4185, 0.3746], ["O", 0.2026, 0.4424, 0.567], ["O", 0.5999, 0.1254, 0.1541], ["O", 0.3405, 0.7427, 0.9902], ["O", 0.3979, 0.0789, 0.8858]]}, "structure_after_r2scan": {"lattice_angstrom": [[11.147, -0.473, 0.277], [-0.473, 10.995, 0.008], [0.277, 0.008, 11.022]], "sites_fractional": [["Ta", 0.0742, 0.3119, 0.9652], ["Ta", 0.0544, 0.6281, 0.3026], ["Ta", 0.577, 0.2775, 0.6767], ["Y", 0.048, 0.9528, 0.6245], ["Y", 0.6091, 0.3009, 0.2772], ["O", 0.2111, 0.1217, 0.6449], ["O", 0.4282, 0.8142, 0.755], ["Ta", 0.7381, 0.0267, 0.1634], ["O", 0.5052, 0.7499, 0.5213], ["O", 0.2834, 0.0059, 0.4006], ["O", 0.7623, 0.0564, 0.9869], ["O", 0.9542, 0.9458, 0.4453], ["O", 0.0037, 0.303, 0.115], ["Ta", 0.2345, 0.1433, 0.8188], ["O", 0.1885, 0.8171, 0.614], ["O", 0.9443, 0.7679, 0.6341], ["O", 0.9407, 0.2253, 0.8923], ["O", 0.4628, 0.5726, 0.7086], ["Y", 0.2949, 0.4544, 0.7637], ["O", 0.1276, 0.9807, 0.8144], ["O", 0.1374, 0.3002, 0.7617], ["O", 0.7821, 0.3297, 0.3655], ["Ta", 0.0684, 0.6013, 0.0127], ["O", 0.3623, 0.0073, 0.11], ["Y", 0.5019, 0.7077, 0.9023], ["O", 0.4228, 0.2586, 0.3494], ["Y", 0.8183, 0.6731, 0.7682], ["Y", 0.2345, 0.8094, 0.8066], ["O", 0.3692, 0.5254, 0.1918], ["O", 0.2034, 0.2461, 0.4437], ["O", 0.6696, 0.8759, 0.1956], ["O", 0.9849, 0.1419, 0.5931], ["O", 0.4611, 0.534, 0.4244], ["O", 0.0941, 0.4668, 0.2951], ["O", 0.8371, 0.0793, 0.2931], ["Y", 0.5145, 0.118, 0.9846], ["Y", 0.8171, 0.3647, 0.8486], ["O", 0.1608, 0.689, 0.1504], ["O", 0.9895, 0.3564, 0.5047], ["O", 0.6089, 0.4783, 0.2013], ["Y", 0.9645, 0.023, 0.932], ["O", 0.9075, 0.5146, 0.6994], ["O", 0.5967, 0.259, 0.8458], ["O", 0.9449, 0.5924, 0.1365], ["Y", 0.2654, 0.1221, 0.2479], ["Ta", 0.611, 0.4655, 0.0261], ["Y", 0.5362, 0.6549, 0.2557], ["O", 0.1934, 0.4809, 0.0013], ["Y", 0.7863, 0.0915, 0.5959], ["O", 0.9867, 0.465, 0.9268], ["O", 0.0513, 0.7393, 0.9263], ["Ta", 0.9902, 0.9688, 0.2763], ["O", 0.4813, 0.3159, 0.0716], ["O", 0.629, 0.0205, 0.7388], ["O", 0.703, 0.5276, 0.8765], ["O", 0.653, 0.7846, 0.7654], ["O", 0.2785, 0.3005, 0.9208], ["Y", 0.8068, 0.7363, 0.1377], ["Y", 0.3752, 0.1468, 0.515], ["O", 0.127, 0.1396, 0.9726], ["O", 0.4504, 0.507, 0.9468], ["O", 0.5836, 0.1635, 0.5535], ["O", 0.6059, 0.4189, 0.5743], ["O", 0.1765, 0.6781, 0.4073], ["O", 0.2487, 0.3089, 0.1858], ["Ta", 0.1071, 0.2769, 0.584], ["Y", 0.0821, 0.618, 0.6074], ["Y", 0.3214, 0.831, 0.4598], ["O", 0.0696, 0.1251, 0.2793], ["O", 0.404, 0.2846, 0.6826], ["O", 0.7013, 0.9098, 0.539], ["O", 0.6194, 0.6536, 0.0608], ["O", 0.9548, 0.7812, 0.282], ["O", 0.7161, 0.6296, 0.5824], ["O", 0.1488, 0.9258, 0.2031], ["O", 0.7264, 0.3549, 0.0368], ["O", 0.813, 0.8141, 0.9323], ["O", 0.8615, 0.9921, 0.7594], ["Y", 0.815, 0.4434, 0.532], ["Ta", 0.5497, 0.888, 0.6393], ["Ta", 0.2883, 0.8449, 0.139], ["Y", 0.9652, 0.2896, 0.3087], ["O", 0.9399, 0.5969, 0.4386], ["O", 0.7637, 0.2828, 0.6669], ["O", 0.9066, 0.9468, 0.1221], ["O", 0.3837, 0.7912, 0.2574], ["O", 0.1948, 0.615, 0.7721], ["O", 0.716, 0.6836, 0.3172], ["Ta", 0.3371, 0.4089, 0.071], ["Ta", 0.712, 0.9271, 0.8634], ["O", 0.5664, 0.9148, 0.959], ["Ta", 0.547, 0.5857, 0.5625], ["O", 0.4337, 0.9681, 0.5682], ["Y", 0.8253, 0.7678, 0.4599], ["Y", 0.2895, 0.4244, 0.3666], ["O", 0.207, 0.4481, 0.5754], ["O", 0.6104, 0.1265, 0.1735], ["O", 0.3279, 0.7772, 0.9872], ["O", 0.3704, 0.0742, 0.8529]]}, "run_times": ["r²SCAN and HSE06 on the channel's crystal in our DFT code (4 atoms): 11 s on 16 vCPUs (Intel Xeon).", "melt, quench and vibrations of the glass with PET-MAD, 6 runs (99 atoms): 1,949 to 2,070 s each on 4 vCPUs (AMD EPYC).", "r²SCAN relaxation of the glass in our DFT code, 6 runs (99 atoms): 254 to 506 s each on 16 vCPUs (AMD EPYC).", "levels of the glass in our DFT code, once with HSE06 and twice with dielectric-dependent PBE0, 6 runs (99 atoms): 186 to 446 s each on 16 vCPUs (AMD EPYC, Intel Xeon).", "melt and quench of the insulator on the channel with PET-MAD, 10 runs (281 atoms): 1,383 to 4,446 s each on 16 vCPUs (AMD EPYC).", "r²SCAN relaxation of the stack in our DFT code, 10 runs (371 atoms): 373 to 1,500 s each on 16 vCPUs (AMD EPYC, Intel Xeon)."]}